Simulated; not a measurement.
{"formula": "PuWB4", "space_group": "Pbam", "property": "relaxed structure and formation energy", "method": {"name": "r²SCAN", "program": "dft", "known_error": "On compounds of Pa to Cm in our tests, with or without rVV10, it missed over 50 measured formation enthalpies by 0.07 to 0.08 eV per atom and 147 volumes by 2.2% on average."}, "notes": ["A learned potential took the relaxation's first steps, and DFT finished it. No distortion of lower symmetry was looked for, except any that an order of spins or orbitals brings, so the crystal may be unstable against one.", "The values with spin–orbit coupling rest on a further run, with no atom moved and the spins started along c. All the others leave it out. With Pa to Cm we haven't tested the coupling's effect on the formation energy, which can differ much between functionals.", "The hull is built from a list of measured and predicted phases of these elements, in the same method. Most of those were relaxed by a learned potential and then loosely by DFT, which in a few left the potential's cell as it was.", "In our tests the cohesive energies of 22 transition metals missed by 0.4 eV per atom on average, and a compound carries its elements' errors in proportion.", "In our tests the cohesive energies of Th to Cm missed by up to 1 eV per atom.", "The density takes Pu's mass number as 244.", "The states at the Fermi level are averaged over about 0.1 eV.", "A label such as B1 counts that element's sites, in the structure's order.", "A partly filled 5f shell has several states in r²SCAN, and a calculation can end in one that is up to 0.1 eV per atom above the lowest, with another gap and another ranking of the magnetic orders. In our tests, r²SCAN's volumes for metals with moments on plutonium ran from 6% too small to 10% too large.", "The moments on plutonium are the spins alone, without the orbital moment, which opposes the spin and is usually as large or larger. The real moments on plutonium, and their order, may be quite different, and in many such metals they vanish. With five 5f electrons plutonium's real moment is about 1 μB at most, and with six it is zero, so a larger spin here doesn't mean a larger real moment.", "Plutonium has no stable isotope, so this crystal is radioactive.", "DFT can miss strong correlation in the 5f bands of plutonium, so the real states at the Fermi level may be quite different.", "r²SCAN can give a metal moments that are too large, or that the real one lacks, and can choose the wrong order."], "structure": {"cell": {"a": 6.051, "b": 11.676, "c": 3.637}, "sites": [["Pu", "4g", 0.1223, 0.1507, 0], ["W", "4g", 0.132, 0.4151, 0], ["B", "4h", 0.025, 0.6922, 0.5], ["B", "4h", 0.1141, 0.5473, 0.5], ["B", "4h", 0.1344, 0.9686, 0.5], ["B", "4h", 0.2133, 0.8137, 0.5]], "relaxed_in": "r²SCAN", "before_relaxation": {"source": "a calculated one from the Materials Project", "space_group": "Pbam", "cell": {"a": 6.024, "b": 11.71, "c": 3.626}, "sites": [["Pu", "4g", 0.1249, 0.1503, 0], ["W", "4g", 0.1321, 0.4138, 0], ["B", "4h", 0.0268, 0.6928, 0.5], ["B", "4h", 0.1158, 0.5473, 0.5], ["B", "4h", 0.1338, 0.9676, 0.5], ["B", "4h", 0.2139, 0.8128, 0.5]]}}, "values": {"formation_energy_eV_per_atom": -0.539, "energy_above_hull_meV_per_atom": 0, "cohesive_energy_eV_per_atom": 6.53, "band_gap_eV": 0.0, "states_at_fermi_level_per_eV_per_atom": 0.39, "unenhanced_sommerfeld_coefficient_mJ_per_K2_per_mol_of_atoms": 0.92, "density_g_per_cm3": 12.18, "volume_Å3_per_atom": 10.71, "magnetic_order": "antiferromagnetic", "kind_of_order_is_decided_in_this_method": true, "net_moment_μB_per_formula_unit": 0.0, "formation_energy_with_spin_orbit_eV_per_atom": -0.551, "band_gap_with_spin_orbit_eV": 0.0, "states_at_fermi_level_with_spin_orbit_per_eV_per_atom": 0.44, "dimensions_of_bonding": 3, "is_polar": false, "nearest_neighbours_Å": {"B–B": 1.77, "W–B": 2.36, "Pu–B": 2.7}, "neighbours": {"Pu": "14 B at 2.70 to 2.85 Å, 4 W at 3.06 to 3.18 Å and 2 Pu at 3.64 Å", "W": "10 B (2 at 2.36, 6 at 2.39 and 2 at 2.40 Å), 1 W at 2.55 Å and 4 Pu at 3.06 to 3.18 Å", "B1": "3 B (1 at 1.78, 1 at 1.82 and 1 at 1.89 Å), 2 W at 2.40 Å and 4 Pu (2 at 2.73 and 2 at 2.85 Å)", "B2": "3 B (1 at 1.77 and 2 at 1.78 Å), 4 W at 2.39 Å and 2 Pu at 2.70 Å", "B3": "3 B (2 at 1.78 and 1 at 1.87 Å), 2 W at 2.39 Å and 4 Pu (2 at 2.77 and 2 at 2.80 Å)", "B4": "3 B (1 at 1.82, 1 at 1.87 and 1 at 1.89 Å), 2 W at 2.36 Å and 4 Pu (2 at 2.76 and 2 at 2.81 Å)"}, "lowest_mixture_of_other_formulas": [{"formula": "PuB4", "space_group": "P4/mbm", "share_of_atoms": 0.417, "formation_energy_eV_per_atom": -0.605, "structure_is_from": "the Materials Project"}, {"formula": "PuWB3", "space_group": "P2_1/m", "share_of_atoms": 0.417, "formation_energy_eV_per_atom": -0.525, "structure_is_by_analogy": true}, {"formula": "WB", "space_group": "I4_1/amd", "share_of_atoms": 0.167, "formation_energy_eV_per_atom": -0.379, "structure_is_from": "the Materials Project"}], "energy_above_that_mixture_meV_per_atom": -5}, "notes_on_the_results": {"notes": ["The formation energy is relative to distorted δ-Pu (not its usual form, antiferromagnetic in r²SCAN, unlike the real metal), bcc W and α-rhombohedral B.", "Another structure of this formula, one built by analogy with a form of UWB₄, in space group Cmmm, lies 9 meV per atom above the crystal.", "The relaxed crystal is itself among the listed phases, one from the Materials Project, and the Materials Project or the COD lists a sample in its space group."]}, "run_times": {"relaxation_and_ground_state": ["The learned potential PET-OMat, first guess at the structure, which DFT may not use (24 atoms): 13 s on 4 vCPUs (AMD EPYC).", "r²SCAN single point (24 atoms, 48 k-points, spin-polarised): 6.2 min on 4 vCPUs (AMD EPYC).", "r²SCAN single point, 17 runs (spin-polarised): from 59 s (24 atoms, 180 k-points, light settings) to 12 min (48 atoms, 96 k-points, light settings) on 16 vCPUs (AMD EPYC), summing to 72 min.", "r²SCAN single point (48 atoms, 96 k-points, spin-polarised, light settings): 9.8 min on 32 vCPUs (AMD EPYC).", "r²SCAN relaxation, with its SCF unconverged (24 atoms, 160 k-points, spin-polarised): 2.4 min on 16 vCPUs (AMD EPYC).", "r²SCAN relaxation, 5 runs (spin-polarised): from 4.9 min (48 atoms, 90 k-points, 6 steps) to 13 min (24 atoms, 160 k-points, 7 steps) on 16 vCPUs (AMD EPYC), summing to 39 min.", "r²SCAN single point, with its SCF unconverged (48 atoms, 96 k-points, spin-polarised, light settings): 8.2 min on 16 vCPUs (AMD EPYC).", "r²SCAN single point with band energies (24 atoms, 360 k-points, bands at 190 k-points, spin-polarised): 8.8 min on 16 vCPUs (AMD EPYC).", "r²SCAN single point with density of states (24 atoms, 72 k-points, 576-point k-mesh for the density of states, spin-polarised): 3.4 min on 16 vCPUs (AMD EPYC).", "r²SCAN+SOC single point with density of states (24 atoms, 72 k-points, 576-point k-mesh for the density of states): 11 min on 16 vCPUs (AMD EPYC).", "Together these used 44 vCPU-hours."]}}